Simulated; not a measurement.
{"formula": "Sr2Ni4BiSb3", "space_group": "P-4m2", "property": "electric field gradients and quadrupole couplings", "method": {"name": "r²SCAN", "program": "our DFT code", "known_error": "In our tests on 74 crystals, 83 quadrupole couplings of various elements lay typically 10% from the measured ones, and within 25% four times in five, though small ones can be far off."}, "notes": ["The gradients are for atoms at rest. Vzz is the tensor's principal value of largest size. A coupling is the size of eQVzz/h, for the isotope's tabulated quadrupole moment Q (Stone, IAEA, INDC(NDS)-0833, 2021, and for Bi arXiv:2503.19488). A site's number counts its element's sites in the structure's order. The gradients are calculated with harder PAW data than usual, which can change the gradients at elements other than Bi by about a tenth.", "Spin–orbit coupling is left out, which can move the gradients at and beside Bi and Sb. In our tests it moved some heavy elements' by next to nothing, and Bi's in Bi₂Se₃ by over half."], "caution": "Some of these results are doubtful; see the notes after them.", "structure": {"cell": {"a": 4.54, "c": 10.265}, "sites": [["Sr", "2g", 0, 0.5, 0.2368], ["Ni", "1a", 0, 0, 0], ["Ni", "1b", 0.5, 0.5, 0], ["Ni", "2g", 0, 0.5, 0.6293], ["Bi", "1c", 0.5, 0.5, 0.5], ["Sb", "1d", 0, 0, 0.5], ["Sb", "2g", 0, 0.5, 0.878]], "relaxed_in": "r²SCAN", "starting_structure": "a calculated one from the Alexandria database"}, "values": {"sites": {"Sr": {"Vzz_1e21_V_per_m2": 1.44, "asymmetry": 0.25, "isotope": "87Sr", "quadrupole_coupling_size_MHz": 10.6, "highest_NQR_line_MHz": 1.76}, "Ni1": {"Vzz_1e21_V_per_m2": -0.58, "asymmetry": 0.0, "isotope": "61Ni", "quadrupole_coupling_size_MHz": 2.27, "highest_NQR_line_MHz": 1.14}, "Ni2": {"Vzz_1e21_V_per_m2": -0.91, "asymmetry": 0.0, "isotope": "61Ni", "quadrupole_coupling_size_MHz": 3.55, "highest_NQR_line_MHz": 1.78}, "Ni3": {"Vzz_1e21_V_per_m2": -1.92, "asymmetry": 0.0, "isotope": "61Ni", "quadrupole_coupling_size_MHz": 7.51, "highest_NQR_line_MHz": 3.75}, "Bi": {"Vzz_1e21_V_per_m2": -55.3, "asymmetry": 0.0, "Vzz_axis": "along c", "isotope": "209Bi", "quadrupole_coupling_size_MHz": 565, "highest_NQR_line_MHz": 94.1}, "Sb1": {"Vzz_1e21_V_per_m2": -17.5, "asymmetry": 0.0, "isotope": "121Sb", "quadrupole_coupling_size_MHz": 230, "highest_NQR_line_MHz": 69.0}, "Sb2": {"Vzz_1e21_V_per_m2": 0.95, "asymmetry": 0.86, "isotope": "121Sb", "quadrupole_coupling_size_MHz": 12.4, "highest_NQR_line_MHz": 3.36}}}, "ground_state": {"method": "r²SCAN", "program": "our DFT code", "energy_above_hull_meV_per_atom": 34, "magnetic_order": "none"}, "notes_on_the_results": {"notes": ["By Löwdin's projections, Bi's p orbital along the axis of Vzz holds 1.31 electrons, and the two across it 1.03 each on average. These counts move charge from anions to cations, so they compare only between sites with like neighbours, and to about 0.03 electron. In our tests such counts followed large changes of a gradient, but not always those of about 10%.", "The gradient at Ni1, Ni2 and Ni3 is less sure than the known error says. In our repeats of gradients over 0.3 × 10²¹ V/m² that passed our other checks, our DFT code's and VASP's sizes differed by over a quarter at 17 of 48 sites of Ni and 12 of 44 of Ir, against 4% of all others.", "At Sr, Ni1, Ni2, Ni3, Sb1 and Sb2, a coarser mesh of k-points may change the gradient by up to a quarter, or by 0.04 × 10²¹ V/m² where it is small.", "Where the asymmetry is near 1, Vzz's sign and axis say little."]}, "run_times": {"this_property": ["Our DFT code, r²SCAN single point with electric field gradients, 2 runs (10 atoms, 800 eV cutoff): 68 s (968 k-points) and 1.8 min (1,960 k-points) on 16 vCPUs (AMD EPYC).", "Our DFT code, r²SCAN single point (10 atoms, 432 k-points): 81 s on 4 vCPUs (Intel Xeon).", "Together these used 52 vCPU-minutes."]}}